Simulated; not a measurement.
{"formula": "K2PtI6", "space_group": "P4/mnc", "property": "refractive index and optical absorption", "method": {"name": "r²SCAN with spin–orbit coupling, by independent particles, with the shift that would give HSE06's gap without the coupling, and without excitons, local fields or phonons", "program": "dft", "known_error": "In our tests it missed 15 measured gaps of compounds of Tl, Pb or Bi by 0.4 eV on average, mostly too low, and eight refractive indices were 4% too high."}, "notes": ["Each transition is smeared by 0.1 eV, which limits how well an onset is placed.", "The onsets share the error of HSE06's gap. In our tests on nine compounds of Pd, Pt or Ir without moments, none an oxide, fluoride or chloride, HSE06 missed the measured gap by 0.3 eV on average, either way.", "The remaining notes are on the crystal's structure and ground state.", "With spin–orbit coupling a gap in r²SCAN+rVV10 is usually too narrow, so it needn't be nearer the real one than the gap without."], "caution": "The crystal's structure or ground state is in some doubt; see the notes after the results.", "structure": {"cell": {"a": 7.511, "c": 11.8}, "sites": [["K", "4d", 0, 0.5, 0.25], ["Pt", "2a", 0, 0, 0], ["I", "4e", 0, 0, 0.228], ["I", "8h", 0.196, 0.3007, 0]], "relaxed_in": "r²SCAN+rVV10", "starting_structure": "a measured one from the Crystallography Open Database"}, "values": {"refractive_index_at_long_wavelengths": 2.6, "electronic_permittivity": 6.78, "refractive_index_at_589_nm": 3.38, "refractive_index_at_589_nm_by_polarisation": {"across c": 3.58, "along c": 2.99}, "birefringence_at_long_wavelengths": 0.23, "birefringence_at_589_nm": 0.589, "abbe_number": null, "onset_of_direct_absorption_at_1_per_μm_eV": 1.31, "onset_above_band_gap_eV": 0.17, "onset_of_direct_absorption_at_10_per_μm_eV": 1.74, "direct_absorption_at_589_nm_per_μm": 30, "efficiency_of_an_ideal_solar_cell_0.5_μm_thick_by_direct_absorption_percent": 27.9}, "ground_state": {"method": "r²SCAN+rVV10", "program": "dft", "energy_above_hull_meV_per_atom": 0, "magnetic_order": "none"}, "notes_on_the_results": {"notes": ["Every transition is moved up by 0.42 eV, which without the coupling would make the least direct gap 1.48 eV, as in HSE06. The coupling narrows r²SCAN's least direct gap by 0.33 eV, to 0.74 eV, which the shift makes 1.16 eV. It narrows r²SCAN's band gap by 0.32 eV, and the same change turns the 1.45 eV in HSE06 into 1.13 eV.", "Some polarisation reaches 1 per μm at 1.28 eV, and at 1.62 eV all of them do, a spread of 0.34 eV. By axis, it is first reached at 1.28 eV across c and 1.62 eV along c.", "Up to 8 eV, the mean ε₂, smoothed by 0.1 eV, has peaks of 9.9 at 2.2 eV, 4.1 at 4.7 eV and 7.6 at 7.7 eV.", "Light of 589 nm lies above the direct gap, so the index there is the real part of a complex one, which we haven't tested and which can change fast with the wavelength. The mean index doesn't rise from 656 nm to 486, where it is 3.35 and 1.89, so it has no Abbe number.", "Sunlight (AM1.5G) offers 43.2 mA/cm² above the band gap of 1.13 eV, of which a film 500 nm thick on a mirror, with no reflection at its front, absorbs 36.2. With only the radiative loss of a perfect absorber with that gap, a film's efficiency would be 27.9%.", "Without the coupling, by the same functional and shift, absorption would reach 1 per μm at 1.56 eV, which is 0.11 eV above its band gap of 1.45 eV; the spread between polarisations would be 0.31 eV; at 589 nm the absorption would be 21 per μm and the index 3.41; a film's efficiency would be 28.9%.", "The remaining notes are on the crystal's structure and ground state.", "Learned potentials relaxed some other structures of this formula and put them higher, and DFT didn't calculate them, so one may still be lower.", "The ground state's band edges weren't searched for again with spin–orbit coupling, so its gap with that may be too wide.", "In our tests on compounds of Rh, Ir, Pd, Pt or Au with oxygen or a halogen, so narrow a gap in r²SCAN+rVV10 was typically 45 to 65% narrower than HSE06's, which may itself be too wide."]}, "run_times": {"this_property": ["r²SCAN single point, 2 runs (18 atoms): 17 s (18 k-points) and 28 s (64 k-points) on 4 vCPUs (AMD EPYC).", "r²SCAN single point with band energies (18 atoms, 18 k-points, bands at 29 k-points): 13 s on 16 vCPUs (AMD EPYC).", "r²SCAN single point with band energies (18 atoms, 18 k-points, bands at 16 k-points): 28 s on 4 vCPUs (AMD EPYC).", "HSE06 single point with band energies (18 atoms, 32 k-points, bands at 1 k-point): 36 s on 32 vCPUs (AMD EPYC).", "r²SCAN+SOC single point with band energies (18 atoms, 18 k-points, with a search for the band edges over many further k-points): 22 s on 16 vCPUs (AMD EPYC).", "r²SCAN+SOC single point with independent-particle optics (18 atoms, 32 k-points, 864-point k-mesh for the optics, 520 bands): 12 min on 16 vCPUs (AMD EPYC).", "r²SCAN single point with independent-particle optics (18 atoms, 32 k-points, 864-point k-mesh for the optics, 260 bands): 82 s on 16 vCPUs (AMD EPYC).", "r²SCAN single point with independent-particle optics (18 atoms, 36 k-points, 18-point k-mesh for the optics, 260 bands, k·p interpolation between the k-points): 2.4 min on 4 vCPUs (AMD EPYC).", "Together these used 4.4 vCPU-hours."]}}